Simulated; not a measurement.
{"title": "On bare CoO(100), ZrCl₄ converts the oxide: one Co atom leaves with Cl ligands, and the rest of the reagent stays", "sort": "conversion", "process": "A model of a step in thermal atomic layer etching. Materials and reagents are varied systematically, so this pair needn't be a known or workable etch.", "surface": "bare CoO(100). The reacting atom is one of the top Co atoms, chosen for its low coordination. It starts with 5 O as neighbours.", "notation": "Each energy is that of its equation's right side less the left, so it's negative where energy is released. What isn't in square brackets is a gas.", "series": [{"series": "On oxides, ZrCl₄ converts the oxide: a metal atom leaves with Cl ligands, and the rest of the reagent stays", "what_changes": "the surface", "here": "bare CoO(100)"}, {"series": "On the (100) face of a rock-salt oxide, ZrCl₄ converts the oxide: a metal atom leaves with Cl ligands, and the rest of the reagent stays", "what_changes": "the compound", "here": "CoO"}, {"series": "On bare CoO(100), a reagent converts the oxide: one Co atom leaves with Cl ligands, and the rest of the reagent stays", "what_changes": "the reagent", "here": "ZrCl₄"}, {"series": "On bare CoO(100), MCl₄ converts the oxide: one Co atom leaves with Cl ligands, and the rest of the reagent stays", "what_changes": "the central atom M", "here": "Zr"}], "method": {"slab": "The slab was cut from the crystal, at r²SCAN+rVV10's lattice, as a stoichiometric and nonpolar one whose ending the learned potential PET-MAD chose. Both its sides were relaxed in r²SCAN+rVV10 before its lowest atoms were held. Its ions start in high spin, in an antiferromagnetic order. The searches for lower electronic states keep that order, and no Hubbard U is used. For this record DFT relaxed all but the 32 held atoms of the slab's 128 (Co₆₄O₆₄), in a periodic cell of 11.94 by 12.27 Å at 76° (1.42 nm²) that is 25 Å high.", "dft": "Plane-wave PAW DFT in our DFT code, with a cutoff of 570 eV (around which the plane waves fade out), the Γ point alone, Gaussian smearing of 0.02 eV and a dipole correction. Each gas is one molecule in a box, at the same cutoff. Structures were converged on r²SCAN+rVV10's own forces, to 0.03 eV/Å unless a doubt says otherwise, by our optimiser, in which a learned potential only chooses the next point. Each energy is then a single point with a search for lower electronic states, magnetic ones included. The values in HSE06-D3(BJ), rev-vdW-DF2 and RPBE are such single points on r²SCAN+rVV10's structures, and not those methods' own minima or saddles. RPBE has no dispersion term, so can put a state that dispersion binds, as it does a large adsorbed molecule, far too high.", "search": "Each changed surface was searched with the potential PET-MAD-S 1.6, learned from r²SCAN without spin, with D3(BJ) added, in 432 relaxations from random starts, short hot dynamics, ligands placed anew and hops of anions. That potential was shown Mg in place of Co. The lowest forms were then annealed and ranked again by a second learned potential, for further starts. Only forms in which every ligand is whole and bonded to some metal atom or the new centre, and no other metal atom has moved by over 1.6 Å, were counted. Those counts include a deeper search, from new starts and with more moves of anions, for the surface with 1 Zr in place of its Co atom, and 2 Cl adsorbed. Molecules' shapes and spins were searched with the learned potential OrbMol-v2. DFT relaxed the lowest one or few of each, and its own lowest is given. A lower form may exist."}, "known_errors": ["This sort of step hasn't been checked against measurements on surfaces.", "A search with twice the effort and another seed led DFT to a form of one of the changed surfaces over 0.1 eV lower in 11 of 46 repeated cases (by up to 1.33 eV). Those repeats were made without any deeper search. On halides, slabs with 1.5 to 2.1 times the atoms changed 12 cases' energies by 0.076 eV on average (2.1% of their mean size), and by at most 0.22. VASP, on the same structures and where it found the same total moments, changed 26 cases' energies by 0.035 eV on average (1.3% of their mean size), and by at most 0.18. A finer k-mesh changed 24 cases' energies by 0.007 eV on average (0.2% of their mean size), and by at most 0.08.", "With two or more ligands on the atom, one search alone can miss a far lower form. ", "Molecules and crystals passed our check of the changes between like cases, against measured or tabulated enthalpies, which include the vibrations that these energies lack. r²SCAN+rVV10's mean errors, with their shares of the enthalpies' mean size, were 0.17 eV (5%) for 19 sublimations of halides, 0.10 eV (9%) for 13 gaseous dimers and adducts, 0.31 eV (33%) for 9 gas reactions that each exchange two to four F for Cl (half of it from InF₃ alone) and 0.33 eV (35%) for 4 reactions that form gaseous acetylacetonates. In the first two groups its values mostly lie above the enthalpies. On r²SCAN+rVV10's structures the four shares were 4, 8, 50 and 52% in HSE06-D3(BJ); 11, 10, 39 and 46% in rev-vdW-DF2; 43, 42, 41 and 53% in RPBE; 4, 5, 35 and 24% in ωB97M-V.", "Energies are electronic ones, extrapolated to no smearing, with no zero-point, thermal or entropy terms and no spin–orbit coupling. They hold for this slab and coverage, and the slab's size wasn't varied for this case.", "These are differences between minima. No barrier was calculated, nor any decomposition of the ligands, and each gas is the one written molecule, though some would condense or form larger ones.", "A conversion counts from the free reagent and the bare surface, so it includes the binding of all that stays. The merely adsorbed reagent may lie far lower, so a negative value doesn't show that the oxide is etched."], "values": [{"quantity": "energy of the conversion", "definition": "[the starting surface] + ZrCl₄ → [the surface with 1 Zr in place of its Co atom, and 2 Cl adsorbed] + CoCl₂", "eV": {"r²SCAN+rVV10": -1.78, "HSE06-D3(BJ)": -1.97, "rev-vdW-DF2": -1.8, "RPBE": -1.0}, "agreement": "The 3 methods with dispersion agree on the sign, and span 0.19 eV, or 11% of r²SCAN+rVV10's value. RPBE, without dispersion, has the same sign as r²SCAN+rVV10."}], "notes": ["In rev-vdW-DF2 a slab has next to no gap where r²SCAN+rVV10 gives it one, so those values are less sure.", "HSE06-D3(BJ)'s values are less sure, since the program warned of the starting surface and the surface with 1 Zr in place of its Co atom, and 2 Cl adsorbed (dispersion reference change).", "D3's coefficients for Co switch near these structures, by a step of about 0.08 eV for each such atom, so HSE06-D3(BJ)'s values, and any that build on them, are less sure."], "states": {"about": "All of these are r²SCAN+rVV10's, unless a key names another method. An atom's number is its place in the cell, and a bonded neighbour is any atom within about 1.3 times the sum of the covalent radii. Atoms' moments are Hirshfeld's. A slab's gap and edges are those of the whole thin slab at its k-points, surface states and underside included, so they aren't the material's own. Where a molecule has no bound empty level, its LUMO is a state of its box. The dipole is the whole cell's, and is positive where its positive end is on top. Numbers differ from state to state. Positions are those of the reacting atom, its ligands and their bonded neighbours, or of the atoms around a vacancy, with the vacuum along +z.", "each": [{"state": "the starting surface", "formula": "Co₆₄O₆₄", "bonded_neighbours_Å": {"Co55": "O103 2.09, O106 2.09, O81 2.10, O108 2.12, O105 2.12"}, "bonds_that_tie_it_to_the_surface_Å": {"Co55": [2.09, 2.09, 2.1, 2.12, 2.12]}, "bader_charges_e": {"Co55": 1.3}, "moments_muB": {"cell": 0.0, "Co55": 2.58, "sizes on the other Co": "2.53 to 2.58"}, "gap_eV": {"r²SCAN+rVV10": 1.05, "HSE06-D3(BJ)": 3.11}, "band_edges_from_the_vacuum_eV": {"r²SCAN+rVV10": {"highest_filled": -4.02, "lowest_empty": -2.96}, "HSE06-D3(BJ)": {"highest_filled": -5.07, "lowest_empty": -1.96}}, "dipole_e_Å": -0.01, "positions_Å": "Co55 2.99 6.04 12.30; O81 2.99 5.98 10.21; O103 1.49 7.51 12.33; O105 1.49 4.53 12.33; O106 4.48 7.51 12.33; O108 4.48 4.53 12.33"}, {"state": "ZrCl₄", "formula": "ZrCl₄", "bonded_neighbours_Å": {"Zr1": "Cl5 2.32, Cl2 2.32, Cl4 2.32, Cl3 2.32"}, "bader_charges_e": {"Zr1": 2.35, "Cl5": -0.59}}, {"state": "the surface with 1 Zr in place of its Co atom, and 2 Cl adsorbed", "formula": "Co₆₃ZrO₆₄Cl₂", "other_starts_relaxed_by_dft_lie_higher_by_eV": [0.2, 0.3, 0.33], "bonded_neighbours_Å": {"Zr128": "O105 2.16, O107 2.16, O102 2.16, O104 2.16, O80 2.32, Cl130 2.62, Cl129 2.62"}, "bonds_that_tie_it_to_the_surface_Å": {"Zr128": [2.16, 2.16, 2.16, 2.16, 2.32]}, "ligands'_bonds_to_metal_atoms_Å": ["Cl: Cl129–Co55 2.44, Cl129–Zr128 2.62", "Cl: Cl130–Co61 2.45, Cl130–Zr128 2.62"], "bader_charges_e": {"Zr128": 2.58, "Cl129": -0.68, "Cl130": -0.68, "sum over the ligands": -1.35}, "moments_muB": {"cell": -3.0, "Zr128": -0.04, "sizes on the other Co": "2.53 to 2.59"}, "gap_eV": {"r²SCAN+rVV10": 1.04, "HSE06-D3(BJ)": 3.19}, "band_edges_from_the_vacuum_eV": {"r²SCAN+rVV10": {"highest_filled": -4.9, "lowest_empty": -3.86}, "HSE06-D3(BJ)": {"highest_filled": -6.07, "lowest_empty": -2.88}}, "dipole_e_Å": -0.72, "positions_Å": "Co55 2.99 9.01 12.50; Co61 2.99 3.01 12.49; O80 2.99 6.00 10.38; O102 1.42 7.42 12.23; O104 1.43 4.59 12.22; O105 4.55 7.42 12.23; O107 4.54 4.59 12.22; Zr128 2.99 6.01 12.70; Cl129 2.98 7.80 14.62; Cl130 2.99 4.23 14.62"}, {"state": "CoCl₂", "formula": "CoCl₂", "bonded_neighbours_Å": {"Co1": "Cl2 2.06, Cl3 2.06"}, "bader_charges_e": {"Co1": 1.06, "Cl2": -0.53, "Cl3": -0.53}, "moments_muB": {"molecule": 3.0, "Co1": 2.58, "Cl2": 0.21, "Cl3": 0.21}, "homo_lumo_gap_eV": {"r²SCAN+rVV10": 1.79, "HSE06-D3(BJ)": 4.3}, "positions_Å": "Co1 8.00 8.01 8.01; Cl2 9.47 9.05 7.00; Cl3 6.54 6.96 9.01"}]}, "run_times": ["r²SCAN+rVV10 relaxation in our DFT code, with the learned potential PET-MAD choosing the steps, 5 runs (128 to 130 atoms): 1,036 to 8,909 s each on 16 vCPUs (AMD EPYC, Intel Xeon).", "r²SCAN+rVV10 single point in our DFT code, with a search for lower electronic states, 5 runs (128 to 130 atoms): 737 to 2,153 s each on 16 vCPUs (AMD EPYC, Intel Xeon 6975P-C).", "search for low forms with the learned potential PET-MAD and D3(BJ), 4 runs (129 to 130 atoms): 1,238 to 2,741 s each on 16 vCPUs (AMD EPYC).", "search for low forms with the learned potential PET-MAD and D3(BJ) (128 atoms): 2,340 s on 32 vCPUs (AMD EPYC).", "rev-vdW-DF2 single point in our DFT code, with a search for lower electronic states, 2 runs (128 to 130 atoms): 273 to 349 s each on 16 vCPUs (AMD EPYC).", "RPBE single point in our DFT code, with a search for lower electronic states, 2 runs (128 to 130 atoms): 770 to 866 s each on 16 vCPUs (AMD EPYC).", "HSE06-D3(BJ) single point in our DFT code, with a search for lower electronic states (128 atoms): 78 s on one H200.", "search for a molecule's low forms with the learned potential OrbMol-v2, 2 runs (3 to 5 atoms): 11 s each on 8 vCPUs (AMD EPYC, Intel Xeon).", "r²SCAN+rVV10 relaxation of a molecule in our DFT code, with the learned potential OrbMol-v2 choosing the steps, 2 runs (3 to 5 atoms): 17 to 84 s each on 16 vCPUs (AMD EPYC).", "r²SCAN+rVV10 single point of a molecule in our DFT code, with a search for lower electronic states, 2 runs (3 to 5 atoms): 36 to 79 s each on 8 vCPUs (AMD EPYC).", "rev-vdW-DF2 single point of a molecule in our DFT code, with a search for lower electronic states, 2 runs (3 to 5 atoms): 20 to 40 s each on 8 vCPUs (AMD EPYC).", "RPBE single point of a molecule in our DFT code, with a search for lower electronic states, 2 runs (3 to 5 atoms): 10 to 25 s each on 8 vCPUs (AMD EPYC).", "HSE06-D3(BJ) single point of a molecule in our DFT code, with a search for lower electronic states, 2 runs (3 to 5 atoms): 12 to 17 s each on one H200.", "ωB97M-V single point of a molecule in our DFT code, with a search for lower electronic states (5 atoms): 21 s on one H100.", "anneals by molecular dynamics, and relaxations with a learned potential, and not DFT (130 atoms): 97 s on one shared H100.", "HSE06-D3(BJ) single point in our DFT code, with a search for lower electronic states (130 atoms): 116 s on one H100.", "ωB97M-V single point of a molecule in our DFT code, with a search for lower electronic states (3 atoms): 27 s on one H200."]}